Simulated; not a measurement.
{"formula": "CsReO4", "space_group": "I4_1/amd", "property": "spin–orbit splittings at the band edges", "method": {"name": "r²SCAN with spin–orbit coupling", "program": "dft", "known_error": "In our tests on 11 semiconductors with no atom heavier than tellurium, r²SCAN's split-off energies were typically 5% under the measured ones (in Carrier and Wei, arXiv:cond-mat/0403409), while its gaps are usually too narrow, and its spin splittings have had only one test against measurement (Sakano et al., arXiv:1205.3005)."}, "notes": ["The bands, and so the gap, were made self-consistent with spin–orbit coupling, with no atom moved.", "The crystal has an inversion, which with time reversal keeps every level twofold, so no band's spins are split.", "The remaining notes are on the crystal's structure and ground state.", "A real form can lie above another if it is made at high pressure or temperature. DFT can also misrank two forms, as r²SCAN puts rutile above anatase, and hcp Co above bcc.", "The gap in r²SCAN is typically 20 to 30% too narrow, by our tests."], "caution": "The crystal's structure or ground state is in some doubt; see the notes after the results.", "structure": {"origin_choice": 2, "cell": {"a": 5.912, "c": 14.749}, "sites": [["Cs", "4a", 0, 0.75, 0.125], ["Re", "4b", 0, 0.25, 0.375], ["O", "16h", 0, 0.0101, 0.3079]], "relaxed_in": "r²SCAN", "starting_structure": "a calculated one from the Materials Project"}, "values": {"r²SCAN_gap_without_the_coupling_eV": 4.82, "r²SCAN_gap_with_the_coupling_eV": 4.81, "valence_top_at": "Γ", "conduction_bottom_at": "Γ", "valence_spin_splitting_meV": 0, "valence_spin_splitting_coefficient_α_eV_Å": 0, "conduction_spin_splitting_meV": 0, "conduction_spin_splitting_coefficient_α_eV_Å": 0}, "ground_state": {"method": "r²SCAN", "program": "dft", "energy_above_hull_meV_per_atom": 10, "magnetic_order": "none"}, "notes_on_the_results": {"notes": ["Without the coupling, the conduction edge at Γ has three levels within 159 meV. With it, the second pair of levels there lies 108 meV higher than the first, and the third 153 meV higher. The closest fit to one threefold level has a split-off energy of under 1 meV. That doesn't count as a value, since the fit misses one of the levels by 3.5 meV.", "Without the coupling, the valence edge isn't a threefold level that lies clear of the other bands, so it gets no split-off energy.", "The remaining notes are on the crystal's structure and ground state.", "The crystal lies 10 meV per atom above another structure of this formula, one from the Materials Project in space group Pnma."]}, "run_times": {"this_property": ["r²SCAN+SOC single point with band energies (12 atoms, 32 k-points, with a search for the band edges over many further k-points): 10 s on 16 vCPUs (AMD EPYC)."]}}